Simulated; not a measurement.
{"formula": "Rb3CeF6", "space_group": "P2_1/c", "property": "relaxed structure and formation energy", "method": {"name": "r²SCAN+U (U = 1 eV on Ce)", "program": "dft", "known_error": "On oxides and halides of Ce and uranium in our tests, it missed measured formation enthalpies by 0.04 eV per atom on average."}, "notes": ["A learned potential took the relaxation's first steps, and DFT finished it. No distortion of lower symmetry was looked for, except any that an order of spins or orbitals brings, so the crystal may be unstable against one.", "The hull is built from a list of measured and predicted phases of these elements, in the same method. Most of those were relaxed by a learned potential and then loosely by DFT, which in a few left the potential's cell as it was.", "The energies of the metals with a U, and of O₂, F₂ and Cl₂, each have a shift that is fitted to measured formation enthalpies.", "In our tests on fluorides of Cr and Co, the method favoured the metal's higher valence by about 0.2 eV per metal atom, which bears on the energy above the hull.", "A label such as Rb1 counts that element's sites, in the structure's order.", "The formation energy is relative to bcc Rb, Ce's fitted energy and F₂'s fitted energy.", "The electrons with a U may settle in several states, and this is the lowest that a search found in this cell. The moment on Ce is the spin alone, without the orbital moment, which opposes the spin and is usually larger.", "In our tests on UO₂, CeO₂ and CeF₃, the gap in r²SCAN+U was about 1 to 3 eV too narrow (against the measured gaps in Chen and Kaltsoyannis, J. Phys. Chem. C 126, 11426, 2022; Lukens et al., Chemical Science, 2023; and Itoh et al., Journal of Luminescence, 2009).", "r²SCAN+U can choose the wrong magnetic order, or give one to a crystal that really has none."], "caution": "Some of these results are doubtful; see the notes after them.", "values": {"formation_energy_eV_per_atom": -3.527, "energy_above_hull_meV_per_atom": 25, "band_gap_eV": 2.22, "gap_is_direct": true, "least_direct_gap_eV": 2.22, "density_g_per_cm3": 3.85, "volume_Å3_per_atom": 22.0, "magnetic_order": "ferromagnetic", "kind_of_order_is_decided_in_this_method": false, "net_moment_μB_per_formula_unit": 1.0, "dimensions_of_bonding": 3, "is_polar": false, "nearest_neighbours_Å": {"Ce–F": 2.3, "Rb–F": 2.72}, "neighbours": {"Rb1": "6 F (2 at 2.72, 2 at 2.79 and 2 at 2.81 Å) [RbF₆ octahedron, angles 82 to 98°]", "Rb2": "7 F at 2.79 to 3.30 Å [1 more F at 3.69 Å]", "Ce": "6 F (4 at 2.30 and 2 at 2.31 Å) [CeF₆ octahedron, angles 87 to 93°]", "F1": "1 Ce at 2.30 Å and 4 Rb (2 at 2.72 to 2.81 and 2 at 3.16 to 3.30 Å)", "F2": "1 Ce at 2.31 Å and 3 Rb (1 at 2.80, 1 at 2.81 and 1 at 2.98 Å)", "F3": "1 Ce at 2.30 Å and 3 Rb (2 at 2.79 and 1 at 2.83 Å)"}, "shortest_distances_of_other_pairs_Å": {"Rb–Rb": 3.86, "Rb–Ce": 3.95}, "lowest_mixture_of_other_formulas": [{"formula": "Rb2CeF5", "space_group": "Pnma", "share_of_atoms": 0.8, "formation_energy_eV_per_atom": -3.719, "structure_is_from": "Alexandria"}, {"formula": "RbF", "space_group": "Fm-3m", "share_of_atoms": 0.2, "formation_energy_eV_per_atom": -2.881, "structure_is_from": "the Materials Project"}], "energy_above_that_mixture_meV_per_atom": 25}, "structure": {"cell": {"a": 6.683, "b": 6.961, "c": 11.425, "beta": 124.13}, "sites": [["Rb", "2a", 0, 0, 0], ["Rb", "4e", 0.222, 0.0541, 0.7429], ["Ce", "2d", 0.5, 0, 0.5], ["F", "4e", 0.1714, 0.1791, 0.4484], ["F", "4e", 0.247, 0.7355, 0.4212], ["F", "4e", 0.3982, 0.066, 0.2752]], "relaxed_in": "r²SCAN+U (U = 1 eV on Ce)", "before_relaxation": {"source": "a calculated one from the Alexandria database", "space_group": "P2_1/c", "cell": {"a": 6.764, "b": 7.019, "c": 11.678, "beta": 124.41}, "sites": [["Rb", "2a", 0, 0, 0], ["Rb", "4e", 0.2265, 0.0506, 0.7441], ["Ce", "2d", 0.5, 0, 0.5], ["F", "4e", 0.1731, 0.1779, 0.4489], ["F", "4e", 0.2536, 0.7343, 0.4247], ["F", "4e", 0.3963, 0.0631, 0.2779]]}}, "notes_on_the_results": {"notes": ["The lowest orders that were compared lie within 1 meV per magnetic atom of each other, so in this method the crystal would order only below about 10 K, if at all, unless other pairs of spins couple more strongly.", "Learned potentials relaxed some other structures of this formula and put them higher, and DFT didn't calculate them. The nearest is in space group Fm-3m, and is estimated to lie about 80 meV per atom higher.", "The relaxed crystal is itself among the listed phases, one from Alexandria.", "The magnetic order is undecided, since the lowest states are too close to rank with confidence.", "Occupations of the f shells' natural orbitals, out of 1 for each spin, with U = 1 eV on Ce: Ce, majority 1.00, 0.03 × 3, 0.01 × 3 and minority 0.03, 0.02 × 2, 0.01 × 3, 0.00.", "The band gap is direct, at Γ. Both edges of the gap belong to the majority spin."]}, "run_times": {"relaxation_and_ground_state": ["The learned potential PET-MAD, first guess at the structure, which DFT may not use (20 atoms): 18 s on 4 vCPUs (Intel Xeon).", "r²SCAN+U single point, 7 runs (20 atoms): from 17 s (18 k-points, light settings) to 93 s (24 k-points, spin-polarised) on 4 vCPUs (Intel Xeon), summing to 5.4 min.", "r²SCAN+U single point, 11 runs (spin-polarised): from 8 s (20 atoms, 18 k-points, light settings) to 7.0 min (40 atoms, 50 k-points) on 16 vCPUs, summing to 14 min.", "r²SCAN+U search for the lowest filling of the orbitals, 2 runs (20 atoms, 8 k-points, spin-polarised, light settings): 27 to 44 s each on 4 vCPUs (Intel Xeon).", "r²SCAN+U relaxation (20 atoms, 24 k-points, spin-polarised, 7 steps): 2.1 min on 16 vCPUs (Intel Xeon).", "r²SCAN+U single point with band energies, 2 runs (20 atoms, 100 k-points, spin-polarised): 39 s (bands at 5 k-points) and 71 s (bands at 69 k-points) on 16 vCPUs (Intel Xeon).", "Together these used 5.3 vCPU-hours."]}}